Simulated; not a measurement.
{"formula": "Eu", "space_group": "Cmme", "property": "the elastic constants, and the bulk, shear and Young's moduli", "method": {"name": "small strains, starting from the crystal as relaxed in r²SCAN", "program": "our DFT code", "run_in": "r²SCAN", "as_run": ["Our DFT code strained the relaxed crystal, in r²SCAN."], "by_quantity": ["elastic constant C₁₁, elastic constant C₁₂, elastic constant C₁₃, elastic constant C₃₃, elastic constant C₄₄, elastic constant C₆₆: r²SCAN; in the listed cell's axes, as a mean over any domains of the calculated Cmme structure"], "in_general": "The cell is strained slightly along each independent direction, its atoms are relaxed, and the elastic constants are read from the stresses, in the ground state's own method and magnetic order. The moduli are Hill's means for a dense polycrystal at 0 K. They say how a perfect crystal gives at first, and nothing of when it yields or breaks. Our DFT code, VASP or ABINIT gives the forces and stresses, and our own scripts fit the constants to them. Outside our DFT code they also relax the atoms, and they correct VASP's stress for its cutoff."}, "notes": ["Our DFT code strained the relaxed crystal, in r²SCAN."], "caution": "Some of these results are doubtful; see the notes after them.", "values": {"bulk_modulus_in_GPa": 15, "shear_modulus_in_GPa": 10, "Young's_modulus_in_GPa": 24}, "structure": {"cell": {"a": 4.587, "b": 6.153, "c": 6.132}, "sites": [["Eu", "4g", 0, 0.25, 0.2347]], "relaxed_in": "r²SCAN", "starting_structure": "a measured one from the Crystallography Open Database"}, "notes_on_the_results": {"notes": ["Elastic constants in GPa (atoms relaxed under strains of about 2%, x along a and y in the plane of a and b): C₁₁ = 18.5, C₁₂ = 13.0, C₁₃ = 12.6, C₂₂ = 31.8, C₂₃ = 1.6, C₃₃ = 32.8, C₄₄ = 6.1, C₅₅ = 17.9, C₆₆ = 16.8.", "A polycrystal, by Hill's mean: bulk modulus 15.2 GPa, shear modulus 9.8 GPa, Young's modulus 24.1 GPa, Poisson's ratio 0.24. The crystal is so anisotropic that the mean is only a rough guide, since Reuss's and Voigt's bounds put the shear modulus between 7.7 and 11.9 GPa."]}, "run_times": {"this_calculation": ["Our DFT code, r²SCAN relaxation in a fixed cell for the elastic constants, 7 runs (4 atoms, 2,166 k-points, spin-polarised): from 42 s (1 step) to 3.9 min (5 steps) on 16 vCPUs, summing to 18 min."]}}